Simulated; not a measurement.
{"formula": "Mg14ZnBi", "space_group": "P-6m2", "property": "plasma frequency and Fermi velocity", "method": {"name": "r²SCAN", "program": "The DFT code and BoltzTraP2 26.3.1", "known_error": "In our tests on 28 metals, its plasma frequencies missed the measured ones by 13% in the median and were mostly too high, most of all in the magnets Fe and FeSn, at 1.7 and 2.6 times the measured."}, "notes": ["BoltzTraP2 interpolated the bands from 2366 irreducible k-points. The sums over the Fermi surface are at 300 K, without spin–orbit coupling. The plasma frequency is Drude's, unscreened. All electrons are taken to have one mean free path λ, which isn't calculated. Correlations that make electrons heavier are left out."], "caution": "The crystal's structure or ground state is in some doubt; see the notes after the results.", "values": {"plasma_frequency_eV": 4.81, "rms_fermi_velocity_1e5_m_per_s": 7.34, "resistivity_times_mean_free_path_1e-16_ohm_m2": 16.5, "lowest_plasma_frequency_eV": 4.56, "highest_plasma_frequency_eV": 5.27, "resistivity_times_mean_free_path_along_best_axis_1e-16_ohm_m2": 14.4, "resistivity_times_mean_free_path_along_worst_axis_1e-16_ohm_m2": 17.7}, "structure": {"cell": {"a": 6.334, "c": 10.284}, "sites": [["Mg", "2g", 0, 0, 0.2494], ["Mg", "3j", 0.835, 0.165, 0], ["Mg", "3k", 0.8332, 0.1668, 0.5], ["Mg", "6n", 0.5001, 0.4999, 0.2392], ["Zn", "1c", "1/3", "2/3", 0], ["Bi", "1d", "1/3", "2/3", 0.5]], "relaxed_in": "r²SCAN", "starting_structure": "a calculated one from the Materials Project"}, "ground_state": {"method": "r²SCAN", "program": "dft", "energy_above_hull_meV_per_atom": 56, "magnetic_order": "none"}, "notes_on_the_results": {"notes": ["The plasma frequency is 4.56 eV in the ab plane and 5.27 along c, with a root mean square of 4.81. On their own k-mesh, these sums have 0.37 states per eV and atom at the Fermi level.", "The resistivity times λ is 17.7 × 10⁻¹⁶ Ω m² in the ab plane and 14.4 along c, with a harmonic mean of 16.5.", "The remaining notes are on the crystal's structure and ground state.", "Learned potentials relaxed some other structures of this formula and put them higher, and DFT didn't calculate them, so one may still be lower."]}, "run_times": {"this_property": ["r²SCAN single point with band energies, 12 runs (16 atoms, 144 k-points): from 12 s (bands at 135 k-points) to 1.9 min (bands at 1,183 k-points) on 16 vCPUs, summing to 11 min.", "BoltzTraP2, band interpolation and Boltzmann transport, 6 runs (16 atoms): from 7 s (9 bands, 30 irreducible k-points) to 83 s (11 bands, 2,366 irreducible k-points) on 4 vCPUs (AMD EPYC), summing to 2.5 min.", "Together these used 3.1 vCPU-hours."]}}